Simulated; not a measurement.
{"formula": "Zr2ZnAl2", "space_group": "C2/m", "property": "relaxed structure and formation energy", "method": {"name": "r²SCAN", "program": "dft", "known_error": "On alloys and other crystals with few anions or none in our tests, it missed measured formation enthalpies by 0.05 eV per atom and volumes by 1.5% on average. Its competing phases and elements may have used any of our builds. Put on one zero, their energies agreed within 0.13 meV per atom in nine of ten, but about one magnetic run in fifty ended in another state."}, "notes": ["A learned potential took the relaxation's first steps, and DFT finished it. No distortion of lower symmetry was looked for, except any that an order of spins or orbitals brings, so the crystal may be unstable against one.", "The hull is built from a list of measured and predicted phases of these elements, in the same method. Most of those were relaxed by a learned potential and then loosely by DFT, which in a few left the potential's cell as it was.", "In our tests the cohesive energies of 22 transition metals missed by 0.4 eV per atom on average, and a compound carries its elements' errors in proportion.", "The states at the Fermi level are averaged over about 0.1 eV.", "A label such as Zr1 counts that element's sites, in the structure's order.", "The formation energy is relative to ω-Zr (lower in r²SCAN than its usual form), hcp Zn and fcc Al.", "Our list of phases has no other structure of this formula, so none was compared."], "structure": {"cell": {"a": 10.189, "b": 4.096, "c": 9.897, "beta": 116.24}, "sites": [["Zr", "4i", 0.0011, 0, 0.3261], ["Zr", "4i", 0.1823, 0, 0.1024], ["Zn", "4i", 0.2856, 0, 0.6681], ["Al", "4i", 0.356, 0, 0.4353], ["Al", "4i", 0.4676, 0, 0.1127]], "relaxed_in": "r²SCAN", "before_relaxation": {"source": "a calculated one from the Alexandria database", "space_group": "C2/m", "cell": {"a": 10.236, "b": 4.115, "c": 9.928, "beta": 116.19}, "sites": [["Zr", "4i", 0.0001, 0, 0.3253], ["Zr", "4i", 0.1817, 0, 0.102], ["Zn", "4i", 0.2861, 0, 0.6685], ["Al", "4i", 0.3567, 0, 0.4354], ["Al", "4i", 0.466, 0, 0.112]]}}, "values": {"formation_energy_eV_per_atom": -0.478, "energy_above_hull_meV_per_atom": 53, "cohesive_energy_eV_per_atom": 4.49, "band_gap_eV": 0.0, "states_at_fermi_level_per_eV_per_atom": 0.61, "unenhanced_sommerfeld_coefficient_mJ_per_K2_per_mol_of_atoms": 1.44, "density_g_per_cm3": 5.41, "volume_Å3_per_atom": 18.53, "magnetic_order": "none", "dimensions_of_bonding": 3, "is_polar": false, "nearest_neighbours_Å": {"Zn–Al": 2.45, "Zr–Al": 2.85}, "neighbours": {"Zr1": "7 Al at 2.85 to 3.28 Å, 3 Zn (1 at 2.95 and 2 at 2.97 Å) and 4 Zr (2 at 3.45 and 2 at 3.65 Å) [1 more Zn at 3.34 Å]", "Zr2": "6 Al (3 at 2.86, 1 at 2.97 and 2 at 3.03 Å), 2 Zn at 2.97 Å and 6 Zr at 3.35 to 3.65 Å", "Zn": "4 Al (2 at 2.45, 1 at 2.49 and 1 at 2.70 Å) and 5 Zr (1 at 2.95 and 4 at 2.97 Å)", "Al1": "3 Zn (2 at 2.45 and 1 at 2.70 Å), 1 Al at 2.63 Å and 6 Zr at 2.97 to 3.28 Å", "Al2": "1 Zn at 2.49 Å, 1 Al at 2.59 Å and 7 Zr (2 at 2.85, 3 at 2.86 and 2 at 3.03 Å)"}, "shortest_distances_of_other_pairs_Å": {"Zn–Zn": 3.7}, "lowest_mixture_of_other_formulas": [{"formula": "ZrZnAl", "space_group": "Imma", "share_of_atoms": 0.48, "formation_energy_eV_per_atom": -0.517, "structure_is_by_analogy": true}, {"formula": "Zr4Al3", "space_group": "P6/mmm", "share_of_atoms": 0.28, "formation_energy_eV_per_atom": -0.512, "structure_is_from": "the Materials Project"}, {"formula": "Zr2ZnAl3", "space_group": "R-3m", "share_of_atoms": 0.24, "formation_energy_eV_per_atom": -0.582, "structure_is_from": "the Materials Project"}], "energy_above_that_mixture_meV_per_atom": 53}, "notes_on_the_results": {"notes": ["No lower state came from starting with parallel or opposed spins."]}, "run_times": {"relaxation_and_ground_state": ["The learned potential PET-MAD, first guess at the structure, which DFT may not use (10 atoms): 12 s on 4 vCPUs (Intel Xeon).", "r²SCAN single point, 3 runs (10 atoms): from 12 s (200 k-points, light settings) to 17 s (64 k-points, spin-polarised) on 4 vCPUs (AMD EPYC), summing to 44 s.", "r²SCAN single point, 9 runs: from 8 s (10 atoms, 200 k-points, spin-polarised, light settings) to 12 s (20 atoms, 100 k-points, spin-polarised, light settings) on 16 vCPUs (AMD EPYC), summing to 91 s.", "r²SCAN relaxation (10 atoms, 240 k-points, 6 steps): 13 s on 16 vCPUs (AMD EPYC).", "r²SCAN single point with band energies (10 atoms, 288 k-points, bands at 346 k-points): 12 s on 16 vCPUs (AMD EPYC).", "Together these used 35 vCPU-minutes."]}}